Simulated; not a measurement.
{"formula": "MgHg2S3", "space_group": "Cmc2_1", "property": "Seebeck coefficient against doping and temperature", "of": {"carriers": "electrons"}, "method": {"name": "Boltzmann equation at a constant relaxation time, on HSE06's bands with spin–orbit coupling, as our own script fitted them to its levels and r²SCAN's", "program": "The DFT code and BoltzTraP2 26.3.1", "known_error": "In our only tests with gaps over 1 eV in r²SCAN, on three oxides and TiCoSb, whose gaps reach 2.2 eV, it fell short of all 14 measured coefficients, typically by a third."}, "notes": ["BoltzTraP2 interpolated the bands from 118 k-points that symmetry leaves distinct, and misses further points near the edges by about 2 meV.", "Each mass is that of one parabolic band with as many electrons and the same conductivity or Seebeck coefficient.", "The values without an axis are for grains of all orientations side by side.", "While one sign of carrier conducts, the coefficient depends on how the relaxation time changes with energy, and not on its length. The second set of values has scattering in proportion to the density of states, which in doped crystals missed measurements by more, nearly always falling short, and sometimes had the wrong sign.", "The highest power factor is sought among the dopings of 10¹⁷ to 10²¹ per cm³ that give the coefficient the carriers' own sign, and leave the Fermi level within 0.5 eV of the gap.", "Doping only moves the Fermi level in the static crystal's bands, which is crude at 10²¹ per cm³. Phonon drag and polarons are left out, and whether the crystal can be so doped or so heated isn't calculated.", "The remaining notes are on the crystal's structure and ground state.", "Without spin–orbit coupling, a narrow gap in r²SCAN+rVV10 of a compound of Sb, Te, Hg or Tl can be too wide as well as too narrow."], "caution": "Some of these results are doubtful; see the notes after them.", "structure": {"cell": {"a": 12.297, "b": 7.113, "c": 6.719}, "sites": [["Mg", "4a", 0, 0.1656, 0], ["Hg", "8b", 0.1652, 0.3282, 0.4989], ["S", "4a", 0, 0.1514, 0.3625], ["S", "8b", 0.1608, 0.3306, 0.8799]], "relaxed_in": "r²SCAN+rVV10", "starting_structure": "a calculated one from the Alexandria database"}, "values": {"net_doping_per_cm3": [1e+18, 1e+19, 1e+20, 1e+21], "seebeck_coefficient_microvolt_per_K": {"300 K": [-272, -106, -28, null], "600 K": [-362, -178, -56, null], "900 K": [-418, -228, -83, null]}, "seebeck_coefficient_with_scattering_by_density_of_states_microvolt_per_K": {"300 K": [-221, -70, -10, null], "600 K": [-308, -128, -22, null], "900 K": [-359, -171, -36, null]}, "seebeck_coefficient_by_axis_microvolt_per_K": {"a": {"300 K": [-271, -106, -28, null], "600 K": [-362, -177, -56, null], "900 K": [-418, -227, -82, null]}, "b": {"300 K": [-272, -106, -28, null], "600 K": [-362, -177, -56, null], "900 K": [-418, -227, -83, null]}, "c": {"300 K": [-272, -106, -28, null], "600 K": [-363, -178, -57, null], "900 K": [-419, -228, -84, null]}}, "conductivity_over_relaxation_time_1e18_per_ohm_m_s": {"300 K": [0.15, 1.5, 11, null], "600 K": [0.14, 1.4, 11, null], "900 K": [0.13, 1.3, 11, null]}, "conductivity_over_relaxation_time_by_axis_1e18_per_ohm_m_s": {"a": {"300 K": [0.15, 1.4, 11, null], "600 K": [0.14, 1.3, 11, null], "900 K": [0.13, 1.3, 10, null]}, "b": {"300 K": [0.15, 1.4, 11, null], "600 K": [0.14, 1.4, 11, null], "900 K": [0.13, 1.3, 10, null]}, "c": {"300 K": [0.16, 1.5, 12, null], "600 K": [0.15, 1.5, 12, null], "900 K": [0.14, 1.4, 11, null]}}, "fermi_level_above_the_conduction_band_bottom_eV": {"300 K": [-0.01, 0.09, 0.37, null], "600 K": [-0.09, 0.06, 0.36, null], "900 K": [-0.18, 0.02, 0.35, null]}, "conductivity_mass_in_electron_masses": {"300 K": [0.18, 0.19, 0.25, null], "600 K": [0.2, 0.2, 0.26, null], "900 K": [0.21, 0.22, 0.26, null]}, "seebeck_mass_in_electron_masses": {"300 K": [0.17, 0.18, 0.2, null], "600 K": [0.18, 0.18, 0.2, null], "900 K": [0.19, 0.19, 0.21, null]}, "highest_power_factor_over_relaxation_time_1e10_W_per_m_K2_s": {"300 K": 1.7, "600 K": 4.6, "900 K": 8.2}, "doping_at_that_power_factor_per_cm3": {"300 K": 6e+18, "600 K": 2e+19, "900 K": 4e+19}, "seebeck_coefficient_at_that_power_factor_microvolt_per_K": {"300 K": -136, "600 K": -136, "900 K": -138}, "gap_of_these_bands_eV": 1.74}, "ground_state": {"method": "r²SCAN+rVV10", "program": "dft", "energy_above_hull_meV_per_atom": 53, "magnetic_order": "none"}, "notes_on_the_results": {"notes": ["The bands are r²SCAN's, corrected by a fit to HSE06's own levels at 38 k-points. Near the edges the fit misses a point that is left out of it by about 4 meV, on average.", "The bands have a gap of 1.74 eV, against a gap of 1.15 eV in r²SCAN with spin–orbit coupling.", "Within 0.3 eV of their bottom, the conduction bands have minima at Γ (one valley).", "A null Seebeck coefficient at one doping is where the Fermi level would lie over 0.5 eV beyond the gap, which wasn't calculated."]}, "run_times": {"this_property": ["r²SCAN single point, 2 runs (12 atoms): 12 s (36 k-points) and 14 s (128 k-points) on 4 vCPUs (AMD EPYC).", "r²SCAN single point with band energies, 2 runs (12 atoms, 36 k-points): 11 s (bands at 4 k-points) and 29 s (bands at 57 k-points) on 4 vCPUs (AMD EPYC).", "r²SCAN+SOC single point with band energies, 5 runs (12 atoms, 36 k-points): from 15 s (bands at 8 k-points) to 50 s (bands at 58 k-points) on 16 vCPUs (Intel Xeon), summing to 2.7 min.", "Gaussian-process model of a hybrid's correction to the bands, 3 runs: 1 to 2 s each on 4 vCPUs (AMD EPYC), summing to 4 s.", "HSE06+SOC single point with band energies, 3 runs (12 atoms, 3×3×3 k-mesh, light settings): from 2.8 min (bands at 9 k-points) to 3.5 min (bands at 12 k-points) on 32 vCPUs (Intel Xeon), summing to 9.7 min.", "BoltzTraP2, band interpolation and Boltzmann transport (12 atoms, 14 bands, 118 irreducible k-points): 6 s on 4 vCPUs (AMD EPYC).", "BoltzTraP2, band interpolation and search for valleys (12 atoms, 14 bands, 118 irreducible k-points): 5 s on 4 vCPUs (AMD EPYC).", "Together these used 6.0 vCPU-hours."]}}